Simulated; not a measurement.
{"property": "capture of carriers at a defect's level", "host": "wurtzite GaN", "formula": "GaN", "space_group": "P6_3mc", "defect": "F on a site of N", "symbol": "F_N", "level": "(+1/0)", "series": ["Capture at the levels of F_N in wurtzite GaN", "Capture at the (+1/0) level of F_N in wurtzite GaN, alone and with a neighbouring defect", "Capture at the (+1/0) level of defects on a site of N in wurtzite GaN", "Capture at the (+1/0) level of F on an anion's site, in several hosts"], "method": "Every value is calculated by DFT, and not measured, in our plane-wave PAW DFT code. Each is under its method's name: the screened hybrid HSE06; DD-r²SCAN, which is r²SCAN with a share of 1/ε∞ = 0.184 of unscreened exact exchange; the middle-range hybrid HISS; or plain r²SCAN, whose gap is too narrow. The cell has 156 sites, on r²SCAN's lattice, with one mean-value k-point and smooth cutoffs centred on 510 eV (HSE06 and HISS) and 570 eV (DD-r²SCAN and r²SCAN). Each charge's start came from a search of many sites, shapes and spins in r²SCAN and HSE06, on an earlier build. HSE06 relaxed those starts. To find two states that a downhill path joins, one charge's structure is then given the other charge and relaxed. Each method relaxed both states at those spins, and followed each along the line through the minima, with closed shells kept unpolarised. Lower electronic states were searched for at both minima's structures, and not at the other points. The points take a looser SCF tolerance than the default, which moved a test's energy by under 0.2 meV. Where the carrier leaves its orbital on the defect, the difference of the two curves is extended as a straight line. Levels have Kumagai and Oba's correction (Phys. Rev. B 89, 195205), and count from that method's own band edges. The ions beyond the cell are added, as a second vibration that a point charge displaces, to the relaxation energies, Huang–Rhys factors, light, barriers and cross-sections. Cross-sections follow Alkauskas, Yan and Van de Walle (Phys. Rev. B 90, 075202), on each method's anharmonic curves. All take HSE06's electron–phonon coupling with the bands within 26 meV of the edge, uncorrected for the cell's charge, and a point charge's Sommerfeld factor at HSE06's harmonic mean mass. That analysis is by our own code. There is no spin–orbit coupling, dispersion term, vibrational entropy or narrowing of the gap by vibrations.", "lab_check": {"result": "This kind missed most of the marks that were set before it was compared with measurements. Only its levels passed. The figures are HSE06's, mostly for Si, Ge and GaN, and no gate oxide or silicon nitride was checked.", "levels": "Passed in HSE06 and DD-r²SCAN, and missed in the other two. 55 of 57 were found, and missed by 0.13 eV on average (10% of the gap), and by up to 0.67. DD-r²SCAN's missed by 0.13, HISS's by 0.18 and r²SCAN's by 0.28. Differences within a host missed by 0.14 eV, which is 90% of their mean size, though those over 0.2 eV had the right sign in 93% of pairs. The only three in oxides (Ga₂O₃ and ZnO) were all about 0.4 eV too shallow (34 to 71% of their depth). HSE06's gaps of GaN and AlN are 8% too narrow, and the other hybrids' 5 to 16% too wide. Oxides' gaps may be further off.", "relaxation_energies": "Missed. 20 were too large by 0.17 eV on average (53% of the measured mean), as an offset and not a factor, and the other hybrids' were larger still. In GaN about 0.07 eV of that comes from how the measured ones are defined. Changes within a host were good to 28%, and those over 0.1 eV had the right sign in 96% of pairs. Ten phonon energies were 37% too low, largely as they leave out the ions beyond the cell.", "light": "Missed. All 16 energies were too low, by 0.45 eV on average (17%; DD-r²SCAN's missed by 12% and HISS's by 11%) and by up to 1.3 in ZnO, though changes over 0.2 eV within a host all had the right sign. Ten widths in GaN were within 11% on average, but their order was unreliable.", "cross_sections": "Missed badly. 30 of 44 got a value. The 16 that release under three times their relaxation energy were off by a median factor of 10, and by up to 10⁵. The other 14 were off by a median factor of about 6,000, and by up to 10¹⁰ or more, nearly all too low, as were all 7 at attractive centres.", "barriers": "Missed. The cross-sections' own had a value for only 11, which missed by 0.02 eV on average, or as much as their size. Of the 16 classical barriers on the curves, 8 were under 0.1 eV, and the rest were 0.12 to 2.3 eV. So a high barrier or a small cross-section here doesn't show that the real capture is slow."}, "known_error": "A random sample, of 69 levels of 25 defects, was repeated in HSE06 in a cell about twice as large, at one k-point. In gaps over 2 eV the levels moved by 0.3% of the gap on average, the relaxation energies by 1.5% of their mean and the barriers by 5% of theirs. In narrower gaps those were 1.3%, 7% and 27%, the last mostly in a few cases. Cross-sections typically moved under twofold, but at worst by over 10⁵ (in Ge). By the later, fuller set of those repeats, about one in nine distances between the minima, and one in seven Huang–Rhys factors, moved by 10% or more. Searching 26 crossings in all coordinates changed their barriers by about 20% of their mean, and lowered 5 by over 0.1 eV. In a small cell, VASP's HSE06 repeated 172 sums of the two relaxation energies to 0.3% of their mean in the wider gaps, and to 0.5% in the narrower. In one more it ended in another electronic state, and was 55% higher. A barrier that rests on an extended curve is rough. Searching 61 defects again, with three times the random moves, found a lower state at 7 of their 183 stable charges (4%).", "definitions": "Q is the mass-weighted distance along the straight line from the higher charge's minimum (x = 0) to the lower's (x = 1). A charge's relaxation energy is its energy at the other's structure above its own minimum. Its phonon energy is from the cell's curvature along Q about that minimum, and its Huang–Rhys factor counts the phonons in its relaxation. A barrier on the curves is the least classical energy at which the two states meet, with the carrier at its band's edge. Tunnelling or a crossing off the line can make a real activation energy far lower, and a repulsive centre's field adds to it. Marcus's is (released − λ)²/4λ, for the mean relaxation energy λ, where the two are within twofold. A capture is inverted if it releases more than the final charge's relaxation energy. Light's energies are vertical ones, between the level and that band's edge. They're given where they lie in the gap and both charges keep the carrier on the defect, and don't show that it glows. A width is at half height, for a Gaussian. It takes one vibration along the line for all those in the cell, and so is narrower than they would give wherever soft and stiff ones both take part. A cross-section is for direct capture by many phonons alone, into one final structure, and is the coefficient over √(3kT/m), with the density-of-states mass. It leaves out capture through excited or hydrogen-like states, other vibrations, Auger capture and light, so a real one can be far larger. The carrier is taken to be in its band, though many oxides trap holes by themselves. A host's atom between the sites, with an empty site beside it, has sometimes just swung aside by about 1 Å, with its bonds whole. A small v is a vacancy.", "notes_with_values_in_HSE06_unless_they_name_another_method": ["Some of these results are doubtful; see the notes after them."], "band_gap_eV": {"HSE06": 3.21, "DD-r²SCAN": 3.69, "HISS": 4.06, "r²SCAN": 2.36}, "level_above_valence_band_eV": {"HSE06": 2.48, "DD-r²SCAN": 2.75, "HISS": 2.97, "r²SCAN": 1.91}, "distance_between_the_minima_u½Å": {"HSE06": 5.06, "DD-r²SCAN": 5.19, "HISS": 5.34, "r²SCAN": 5.11}, "longest_move_of_an_atom_Å": {"HSE06": 0.47, "DD-r²SCAN": 0.47, "HISS": 0.49, "r²SCAN": 0.47}, "part_of_each_relaxation_energy_from_ions_beyond_the_cell_eV": 0.14, "states": [{"charge": 1, "net_spin_μB": 1, "structure_in_HSE06": "One F lies 0.62 Å from a 4-fold site of N, with 3 Ga at 2.05 to 2.06 Å.", "relaxation_energy_eV": {"HSE06": 1.25, "DD-r²SCAN": 1.3, "HISS": 1.4, "r²SCAN": 1.18}, "phonon_energy_meV": {"HSE06": 18, "DD-r²SCAN": 18, "HISS": 19, "r²SCAN": 17}, "Huang_Rhys_factor": {"HSE06": 64.0, "DD-r²SCAN": 64.0, "HISS": 69.0, "r²SCAN": 62.0}}, {"charge": 0, "net_spin_μB": 0, "structure_in_HSE06": "One F lies 0.98 Å from a 4-fold site of N, with 3 Ga at 1.92 to 2.28 Å.", "relaxation_energy_eV": {"HSE06": 0.93, "DD-r²SCAN": 0.98, "HISS": 1.1, "r²SCAN": 0.82}, "phonon_energy_meV": {"HSE06": 23, "DD-r²SCAN": 24, "HISS": 24, "r²SCAN": 23}, "Huang_Rhys_factor": {"HSE06": 35.0, "DD-r²SCAN": 37.0, "HISS": 41.0, "r²SCAN": 31.0}}], "electron_capture": {"reaction": "F_N(+1) + e⁻ → F_N(0)", "centre": "attractive", "energy_released_eV": {"HSE06": 0.73, "DD-r²SCAN": 0.94, "HISS": 1.09, "r²SCAN": 0.45}, "barrier_on_the_curves_eV": {"HSE06": 0.02, "DD-r²SCAN": 0.0, "HISS": 0.0, "r²SCAN": 0.08}, "Marcus's_barrier_eV": {"HSE06": 0.03, "DD-r²SCAN": 0.01, "HISS": 0.01, "r²SCAN": 0.07}, "absorbed_light_that_frees_the_carrier_eV": {"HSE06": 1.98, "DD-r²SCAN": 2.24, "HISS": 2.49, "r²SCAN": 1.63}, "doubts_on_the_cross_section": "A value over 2.1e-13 cm² passes what s-wave scattering allows at 300 K, so it only shows that the capture is very fast.", "direct_multiphonon_cross_section_at_300_K_cm²": {"HSE06": 2.1e-12, "DD-r²SCAN": 5.4e-12, "HISS": 5.8e-12, "r²SCAN": 1.9e-13}, "its_range_among_the_hybrids_in_decades": 0.4, "in_HSE06": {"coupling_eV_per_u½Å": 0.13, "coupling_taken_at": "F_N(0)", "Sommerfeld_factor_at_300_K": 7.4, "coefficient_at_300_K_cm³_per_s": 5.6e-05, "cross_section_cm²": {"150 K": 4.2e-12, "450 K": 1.4e-12}, "its_activation_energy_near_300_K_eV": -0.03}}, "hole_capture": {"reaction": "F_N(0) + h⁺ → F_N(+1)", "centre": "neutral", "energy_released_eV": {"HSE06": 2.48, "DD-r²SCAN": 2.75, "HISS": 2.97, "r²SCAN": 1.91}, "Marcus's_barrier_eV": {"HSE06": 0.45, "DD-r²SCAN": 0.57, "HISS": 0.59, "r²SCAN": 0.21}, "emitted_light_eV": {"HSE06": 1.24, "DD-r²SCAN": 1.45, "HISS": 1.57, "r²SCAN": 0.73}, "its_width_at_0_K_eV": {"HSE06": 0.44, "DD-r²SCAN": 0.45, "HISS": 0.46, "r²SCAN": 0.42}, "direct_multiphonon_cross_section_at_300_K_cm²": {"HSE06": 6e-20, "DD-r²SCAN": 1.9e-21, "HISS": 6.7e-22, "r²SCAN": 1.9e-17}, "its_range_among_the_hybrids_in_decades": 2.0, "in_HSE06": {"coupling_eV_per_u½Å": 0.024, "coupling_taken_at": "F_N(0)", "Sommerfeld_factor_at_300_K": 1.0, "coefficient_at_300_K_cm³_per_s": 6e-13, "cross_section_cm²": {"150 K": 4.9e-21, "450 K": 4.3e-19}, "its_activation_energy_near_300_K_eV": 0.12}}, "agreement_between_methods": {"the_level_lies": {"in the gap's upper half": "HSE06, DD-r²SCAN, HISS and r²SCAN"}, "the_lower_barrier_on_the_curves_is": {"the electron's": "HSE06, DD-r²SCAN, HISS and r²SCAN"}, "the_electron's_capture_is": {"not inverted": "HSE06, DD-r²SCAN, HISS and r²SCAN"}, "the_hole's_capture_is": {"inverted": "HSE06, DD-r²SCAN, HISS and r²SCAN"}, "range_of_λ_among_the_hybrids_as_percent_of_its_mean": 14}, "atoms_in_HSE06": {"orbital_that_takes_the_carrier": "By Löwdin's projections at x = 0.5 and one k-point, which can make like atoms differ, it has 32% on Ga4 (mostly p), 14% on Ga3 (mostly p), 6% on N6 (mostly p) and 5% on F1 (mostly p), and 8% on the half of the atoms that is furthest from the defect.", "bonds_and_near_distances_that_change_most_Å_from_+1_to_0": ["Ga3–F1 2.063 → 2.278", "Ga3–N1 1.904 → 2.050", "Ga1–F1 2.048 → 1.921", "Ga4–N4 1.947 → 2.063", "Ga2–F1 2.059 → 1.944", "Ga3–N2 1.896 → 1.959"], "columns": "atom | place at x = 0, in Å from the defect's middle | move to x = 1, in Å | moments at x = 0 and 1, in μB | Bader charges likewise", "nearest_atoms": ["F1 | 0.00 0.00 0.00 | -0.34 0.17 -0.29 | 0.09 0.00 | -0.88 -0.87", "Ga1 | 0.00 -0.54 -1.98 | -0.03 0.01 -0.07 | 0.03 0.00 | 1.72 1.74", "Ga2 | -1.76 0.47 0.96 | -0.03 0.04 0.00 | 0.05 0.00 | 1.69 1.71", "Ga3 | 1.77 0.46 0.96 | -0.20 -0.32 0.01 | 0.05 0.00 | 1.69 1.34", "Ga4 | 0.00 -2.49 0.96 | 0.17 0.24 0.00 | 0.33 0.00 | 1.27 1.04", "N1 | 1.62 2.23 0.27 | -0.04 -0.15 0.04 | 0.00 0.00 | -1.68 -1.66", "N2 | 3.19 -0.56 0.25 | 0.04 -0.03 0.00 | 0.01 0.00 | -1.68 -1.68", "N3 | 1.59 0.36 2.86 | 0.02 0.00 0.07 | 0.01 0.00 | -1.68 -1.68", "N4 | -1.60 -3.34 0.26 | 0.09 0.11 0.02 | 0.05 0.00 | -1.68 -1.67", "N5 | 1.60 -3.35 0.26 | 0.04 -0.02 0.00 | 0.06 0.00 | -1.68 -1.69", "N6 | 0.00 -2.44 2.91 | 0.01 0.01 0.03 | 0.07 0.00 | -1.68 -1.69"]}, "curves_in_HSE06": {"columns": "x | Q in u½Å | the cell's energy in eV above its own minimum, of F_N(+1) | of F_N(0). Brackets mark a point that the curve leaves out, as one charge's electrons are changing their state there or before it, and a dash one that wasn't obtained.", "points": ["-1.45 | -7.35 | 2.620 | (3.690)", "-1.11 | -5.60 | 1.426 | (2.506)", "-0.76 | -3.86 | 0.630 | (1.702)", "-0.38 | -1.94 | 0.148 | (1.157)", "0.00 | 0.00 | 0.000 | 0.788", "0.25 | 1.27 | 0.059 | 0.550", "0.50 | 2.53 | 0.244 | 0.300", "0.75 | 3.80 | 0.580 | 0.090", "1.00 | 5.06 | 1.104 | 0.000", "1.33 | 6.72 | 2.129 | 0.214", "1.53 | 7.76 | 2.999 | 0.634", "1.76 | 8.90 | (4.088) | 1.441", "1.97 | 9.98 | – | 2.655"]}, "host_crystal": {"primitive_cell_Å": ["3.1839 0.0000 0.0000", "-1.5920 2.7574 0.0000", "0.0000 0.0000 5.1846"], "supercell_matrix": [[3, -1, 1], [-2, -3, 2], [1, -2, -2]], "nearest_image_Å": 12.6, "means_over_directions_in_r²SCAN": {"optical_permittivity": 5.43, "static_permittivity": 9.95, "mean_longitudinal_optical_phonon_meV": 91}, "masses_of_one_band_and_valley_in_HSE06": {"electron": {"density_of_states": 0.2, "harmonic_mean": 0.2}, "hole": {"density_of_states": 1.4, "harmonic_mean": 0.51}}}, "notes_on_the_results": {"notes_with_values_in_HSE06_unless_they_name_another_method": ["F_N(+1) is never the lowest charge (a negative U), by at least 0.21 eV: +2 and 0 are equal at 2.70 eV from the valence band's edge."]}, "run_times": ["HSE06 relaxation and search for lower electronic states in our DFT code, 3 runs (156 atoms): 19 to 27 s each on one H200.", "HSE06 in our DFT code: both charges' relaxations, the points of both curves, and the searches for lower electronic states (156 atoms): 168 s on one H200.", "HSE06 relaxation of the perfect supercell, and band edges in the primitive cell, in our DFT code (156 atoms): 16 s on one H200.", "HSE06 electron–phonon couplings with the band edges in our DFT code (156 atoms): 113 s on one H200.", "DD-r²SCAN in our DFT code: both charges' relaxations, the points of both curves, and the searches for lower electronic states (156 atoms): 224 s on one H200.", "DD-r²SCAN relaxation of the perfect supercell, and band edges in the primitive cell, in our DFT code (156 atoms): 23 s on one H200.", "HISS in our DFT code: both charges' relaxations, the points of both curves, and the searches for lower electronic states (156 atoms): 210 s on one H200.", "HISS relaxation of the perfect supercell, and band edges in the primitive cell, in our DFT code (156 atoms): 27 s on one H200.", "r²SCAN in our DFT code: both charges' relaxations, the points of both curves, and the searches for lower electronic states (156 atoms): 716 s on 32 vCPUs (AMD EPYC).", "r²SCAN relaxation of the perfect supercell, and band edges in the primitive cell, in our DFT code (156 atoms): 24 s on 32 vCPUs (AMD EPYC)."]}